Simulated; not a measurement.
{"formula": "CsTlCuCl6", "space_group": "C2", "property": "effective masses", "method": {"name": "r²SCAN+rVV10 without spin–orbit coupling or phonons, as the bare bands' conductivity masses, averaged over each edge's carriers at 300 K", "program": "Our DFT code and BoltzTraP2 26.3.1"}, "notes": ["A carrier's mass is the harmonic mean over directions.", "The distance to the next band is the least at one k-point, among the states within 0.1 eV of the edge.", "A density-of-states mass is that of one band with both spins which would hold as many carriers.", "The moments are held in their order, which a real crystal may have lost at 300 K. Another order, even of nearly the same energy, can halve or double a heavy mass.", "Coordinates of k are in the reciprocal axes of the conventional cell.", "The remaining notes are on the crystal's structure and ground state.", "r²SCAN binds monovalent Cu in halides too weakly against divalent Cu and the metal, by 0.3 to 0.5 eV for each Cu atom in our tests against measurement. So it makes the real CuCl, CuBr and CuI unstable, and halides with less Cu too stable.", "Without a U, the gap in r²SCAN+rVV10 of a compound with moments on an open d shell can be several times too narrow.", "r²SCAN+rVV10 can choose the wrong magnetic order, or give one to a crystal that really has none."], "caution": "Some of these results are doubtful; see the notes after them.", "values": {"electron_mass_mₑ": 10, "electron_masses_by_direction_mₑ": {"at 2° from [101]": 6.8, "along b": 8.7, "at 5° from [10−1]": 33}, "electron_density_of_states_mass_mₑ": 6.7, "effective_density_of_conduction_states_at_300_K_per_cm3": 4.3e+20, "conduction_bottom_at": "near k = (0, 0.68, 0.5)", "distance_to_the_next_conduction_band_of_its_spin_eV": 1.01, "distance_to_the_conduction_bottom_of_the_other_spin_eV": 0.94, "hole_mass_mₑ": 4.9, "hole_masses_by_direction_mₑ": {"along b": 2.1, "at 7° from [101]": 9.0, "along [10−1]": 36}, "hole_density_of_states_mass_mₑ": 4.0, "effective_density_of_valence_states_at_300_K_per_cm3": 2e+20, "valence_top_at": "Γ", "distance_to_the_next_valence_band_of_its_spin_eV": 0.39, "distance_to_the_valence_top_of_the_other_spin_eV": 0.15}, "structure": {"cell": {"a": 6.916, "b": 10.66, "c": 7.741, "beta": 96.46}, "sites": [["Cs", "2a", 0, 0, 0], ["Tl", "2b", 0, 0.358, 0.5], ["Cu", "2b", 0, 0.7091, 0.5], ["Cl", "4c", 0.13, 0.557, 0.6845], ["Cl", "4c", 0.1892, 0.2242, 0.7256], ["Cl", "4c", 0.1788, 0.858, 0.6611]], "relaxed_in": "r²SCAN+rVV10", "starting_structure": "a calculated one from the Alexandria database"}, "ground_state": {"method": "r²SCAN+rVV10", "program": "our DFT code", "energy_above_hull_meV_per_atom": 51, "magnetic_order": "ferromagnetic", "kind_of_order_is_decided_in_this_method": false}, "repeats": [{"of": "a calculation of effective masses", "report": ["Carrier masses, on the structure that our DFT code relaxed, by BoltzTraP2 on VASP's bands in r²SCAN+rVV10 without spin–orbit coupling, whose gap is 1.24 eV. They are averaged over the carriers in all of a band edge's valleys at 300 K, with one relaxation time. Below, k is in the reciprocal axes of the conventional cell.", "Electrons, whose edge lies at a point near k = (0, 0.68, 0.5): 6.75 mₑ along [101], 8.69 along b and 32.7 at 5° from [10−1], with a harmonic mean of 10.2. Their density-of-states mass, that of one band with both spins which would hold as many carriers as all their valleys do, is 6.67 mₑ. At the edge's own wavevector, the next band of its spin lies 1.25 eV higher. Among the states within 0.1 eV of the edge, that vertical distance falls to about 1.02 eV. The other spin's edge lies about 0.95 eV higher.", "Holes, whose edge lies at Γ: 2.13 mₑ along b, 9.09 at 7° from [101] and 36.3 along [10−1], with a harmonic mean of 4.94. Their density-of-states mass, that of one band with both spins which would hold as many carriers as all their valleys do, is 4.06 mₑ. At the edge's own wavevector, the next band of its spin lies 0.49 eV lower. Among the states within 0.1 eV of the edge, that vertical distance falls to about 0.38 eV. The other spin's edge lies about 0.14 eV lower.", "Each run chooses its own uniform k-mesh, which here has 192 points, so part of any difference from another run may be the mesh's."], "run_times": {"this_calculation": ["BoltzTraP2, band interpolation and Boltzmann transport (9 atoms, 4 bands, 318 irreducible k-points): 2 s on 4 vCPUs (AMD EPYC)."]}}], "notes_on_the_results": {"notes": ["The gap of these bands, 1.25 eV, is well under HSE06's, 2.94, but HSE06 can overstate the gaps of such compounds, so either may be the nearer.", "The remaining notes are on the crystal's structure and ground state.", "The magnetic order is undecided, since the lowest states are too close to rank with confidence.", "The gap depends on the order: in r²SCAN+rVV10 and on the same k-points, another state, with opposed spins and no net moment, has a gap that is 0.10 eV wider."], "on_the_method": {"known_error": "We have no test on magnets or on bands as narrow as its electrons' and holes', whose masses depend strongly on the functional, and whose real carriers often hop as small polarons."}}, "run_times": {"this_property": ["Our DFT code, r²SCAN+rVV10 single point with band energies, 5 runs (9 atoms, 180 k-points, spin-polarised): from 18 s (bands at 1 k-point) to 80 s (bands at 320 k-points) on 16 vCPUs (Intel Xeon), summing to 4.4 min.", "BoltzTraP2, band interpolation and Boltzmann transport (9 atoms, 4 bands, 318 irreducible k-points): 5 s on 4 vCPUs (Intel Xeon).", "Together these used 71 vCPU-minutes."]}}